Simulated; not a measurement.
{"formula": "EuSnTeO6", "space_group": "P312", "property": "lattice thermal conductivity", "of": {"temperature_K": 600}, "method": {"name": "the phonons' Boltzmann equation with three-phonon, four-phonon and isotope scattering but none by electrons or spins, and wave-like tunnelling between branches, on forces from r²SCAN", "program": "The DFT code, phono3py 4.13 and FourPhonon 1.3, with our own scripts for the force constants", "known_error": "In our test on six metals, against the lattice's part in published calculations that have the electrons' scattering, three came within 15% and three were about 2 to 4 times too high, and four carbides and nitrides that we checked for their high values were 4 to 9 times too high."}, "notes": ["The crystal is taken as perfectly ordered, and any mixing of its elements on one kind of site, as in a solid solution, would usually lower the conductivity, and greatly if their masses differ widely.", "The conductivity is a mean over directions, for the perfect lattice as it is at 0 K, whether or not that survives to this temperature.", "The force constants were fitted to the forces in 78 randomly displaced supercells, without the long-range forces of Born charges, which need a gap.", "In r²SCAN the crystal has no gap, or one of under 0.1 eV. Heat that electrons carry, which is most of a good metal's, is left out, and so is their scattering of phonons. In our test, InAs, InSb and black phosphorus, whose calculated gaps are under 0.1 eV, came within 13% of their measured conductivities. Cu, TiC and θ-TaN came within 15% of the lattice's part in published calculations that have that scattering, but W was 4 times as high. Al was about 2 to 3.5 times as high as published even without it. TiN, HfN, TaC and NbC, which were checked for their high values, were 4 to 9 times as high as published lattice parts.", "The strongest bonds set the cubic forces' share, which says little of a loosely held atom.", "The carriers' medians are weighted by the heat that each mode carries, and that of the free path needn't be the product of the other two. These medians follow whichever modes still carry the heat, so more scattering can raise them.", "Branches are counted from the lowest at each wavevector.", "The phonons' mesh has 1,331 wavevectors, and a listed mode's share of the heat is that of all its equivalent wavevectors together. The modes nearest Γ also stand for the longer waves that the mesh misses, so their shares, and those of the lowest frequencies, depend on the mesh.", "Tunnelling between branches is in the conductivity, and is left out of the shares of the heat and of the medians.", "The heat capacity and the diffusivity too are the vibrations' alone.", "The supercells' electrons are smeared by 0.2 eV, which weakens any anomaly that comes from the Fermi surface.", "Wavevectors q are in the reciprocal axes of the conventional cell.", "The values leave out spin–orbit coupling.", "The remaining notes are on the crystal's structure and ground state.", "r²SCAN can make the volume of a compound of divalent Eu 5% too small.", "r²SCAN can choose the wrong magnetic order in a metal."], "caution": "Some of these results are doubtful; see the notes after them.", "structure": {"cell": {"a": 5.349, "c": 5.229}, "sites": [["Eu", "1a", 0, 0, 0], ["Sn", "1d", "1/3", "2/3", 0.5], ["Te", "1f", "2/3", "1/3", 0.5], ["O", "6l", 0.3803, 0.0163, 0.7109]], "relaxed_in": "r²SCAN", "starting_structure": "a calculated one from the Alexandria database"}, "values": {"conductivity_W_per_m_K": 2.8, "conductivity_by_axis_W_per_m_K": {"a": 3.2, "b": 3.2, "c": 1.9}, "isotopically_pure_conductivity_W_per_m_K": 2.8, "conductivity_in_100_nm_grains_W_per_m_K": 2.3, "conductivity_by_axis_within_one_100_nm_grain_W_per_m_K": {"a": 2.7, "b": 2.7, "c": 1.5}, "frequency_below_which_heat_is_carried_in_100_nm_grains_cm-1": {"50%": 65, "90%": 200}, "percent_of_heat_by_the_lowest_three_branches_in_100_nm_grains": 74, "lattice_thermal_diffusivity_mm2_per_s": 1.0, "isochoric_heat_capacity_MJ_per_m3_K": 2.68, "heat_carriers": {"median_free_path_nm": 14, "median_speed_km_per_s": 2.6, "median_lifetime_ps": 5.8, "percent_of_heat_capacity_that_carries_half_the_heat": 1.2}, "frequency_below_which_heat_is_carried_cm-1": {"50%": 61, "90%": 168}, "percent_of_heat_by_frequency_cm-1": {"0 to 50": 37, "50 to 100": 44, "100 to 150": 7, "150 to 200": 4, "200 to 250": 2, "250 to 300": 3, "over 300": 3}, "percent_of_heat_by_branch": {"1": 23, "2": 25, "3": 31, "4": 2, "5": 2, "6": 2, "7 to 27": 15}, "modes_that_carry_the_most_heat": [{"branch": 3, "at": "q = (1/11, 0, 0)", "equivalent_wavevectors": 6, "frequency_cm-1": 39, "speed_km_per_s": 5.8, "lifetime_ps": 18, "percent_of_heat": 6.4}, {"branch": 3, "at": "q = (1/11, 0, 1/11)", "equivalent_wavevectors": 12, "frequency_cm-1": 46, "speed_km_per_s": 5.3, "lifetime_ps": 8.0, "percent_of_heat": 4.1}, {"branch": 3, "at": "q = (0, 0, 1/11)", "equivalent_wavevectors": 2, "frequency_cm-1": 24, "speed_km_per_s": 4.0, "lifetime_ps": 55, "percent_of_heat": 3.1}, {"branch": 1, "at": "q = (1/11, 0, 1/11)", "equivalent_wavevectors": 12, "frequency_cm-1": 23, "speed_km_per_s": 2.6, "lifetime_ps": 22, "percent_of_heat": 2.7}, {"branch": 2, "at": "q = (1/11, 0, 1/11)", "equivalent_wavevectors": 12, "frequency_cm-1": 25, "speed_km_per_s": 3.1, "lifetime_ps": 14, "percent_of_heat": 2.6}, {"branch": 3, "at": "q = (1/11, 1/11, 0)", "equivalent_wavevectors": 6, "frequency_cm-1": 66, "speed_km_per_s": 5.3, "lifetime_ps": 8.4, "percent_of_heat": 1.9}, {"branch": 3, "at": "q = (1/11, 0, 2/11)", "equivalent_wavevectors": 12, "frequency_cm-1": 60, "speed_km_per_s": 4.4, "lifetime_ps": 6.8, "percent_of_heat": 1.9}, {"branch": 3, "at": "q = (2/11, 0, 1/11)", "equivalent_wavevectors": 12, "frequency_cm-1": 77, "speed_km_per_s": 4.5, "lifetime_ps": 6.1, "percent_of_heat": 1.8}], "heat_capacity_weighted_anharmonic_linewidth_percent_of_frequency": 4.2, "cubic_forces_at_classical_thermal_displacements_percent_of_harmonic": 24, "four_phonon_percent_of_heat_carrying_phonons_scattering": 8, "tunnelling_percent_of_conductivity": 11}, "ground_state": {"method": "r²SCAN", "program": "dft", "energy_above_hull_meV_per_atom": 55, "magnetic_order": "antiferromagnetic", "kind_of_order_is_decided_in_this_method": false}, "notes_on_the_results": {"notes": ["The forces are those of the antiferromagnetic state that was calculated, at 0 K. Its spins then have less symmetry than the crystal, so the fit averages the force constants over their domains, and misses the harmonic forces by 2.1%. Heat that the spins carry is left out, and so is their scattering of phonons. That scattering would lower the lattice's part, above all where the spins are disordered.", "The conductivity would be 8% higher without four-phonon scattering, and unchanged in the relaxation-time approximation.", "Our own correction for the longest sound waves, which phono3py's mesh samples poorly, gives 9% of the conductivity.", "The grains' walls are taken to scatter every phonon. The conductivity in grains includes 0.31 W/(m K) of tunnelling, which was calculated again with the walls' scattering added to the modes' widths. The values by axis within one grain include tunnelling.", "Tunnelling isn't calculated again for the mean values without four-phonon scattering and with one isotope of each element, but is held at 0.31 W/(m K).", "By the fitted force constants, the lowest optical mode at Γ is 110 cm⁻¹, moving the atoms mostly perpendicular to c, with 69% of its kinetic energy on Eu, 11% on Sn and 11% on Te; and the lowest mode of the waves that double the cell, at L, is 40 cm⁻¹, moving the atoms mostly perpendicular to c, with 59% of its kinetic energy on Eu, 18% on Sn, 13% on Te and 11% on O. A mode can be low because its atoms are heavy, so these shares needn't show which atom is held most loosely.", "At 600 K its phonons are strongly damped. Heat then also shifts their frequencies, which is left out, and can change the value by a third or more.", "A separate calculation of its harmonic spectrum, by frozen waves, found no imaginary mode at its own wavevectors.", "The remaining notes are on the crystal's structure and ground state.", "The magnetic order is undecided, since the lowest states are too close to rank with confidence.", "r²SCAN puts europium's filled 4f states too high, which often closes a gap. In that functional the crystal's electrons nearly fill whole bands, so the real one may well be a semiconductor.", "Spin–orbit coupling takes the ground state's density of states at the Fermi level from 0.34 to 0.72 per eV per atom. So large a change may come from a sharp peak, and is then unreliable."]}, "run_times": {"this_property": ["Drawing of randomly displaced supercells: 2 s on 4 vCPUs (AMD EPYC).", "r²SCAN single point, 82 runs (spin-polarised): from 95 s (72 atoms, 24 k-points) to 14 min (90 atoms, 24 k-points) on 16 vCPUs, summing to 6.9 h.", "phono3py and FourPhonon, phonon Boltzmann transport with three-phonon scattering and randomly sampled four-phonon processes, after a fit of force constants to given forces (9 atoms, 1,331 three-phonon q-points): 4.4 min on 16 vCPUs (AMD EPYC).", "Together these used 111 vCPU-hours."]}}